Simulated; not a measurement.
{"formula": "KTaS5", "space_group": "P2_1/c", "property": "point defect", "of": {"defect": "interstitial H"}, "method": {"name": "DD-RSH-CAM supercell at one k-point, with the atoms held where r²SCAN left them after a search in PBEsol, and corrected for its size", "program": "VASP 6.6.1, with our DFT code for the band gap and the permittivities, and pydefect 0.10.1 for the correction"}, "notes": ["Charges from +1 to −1 were calculated, in a supercell of 112 atoms whose images lie 12.9 Å apart. There, at one mean-value k-point, away from Γ, VASP relaxed eleven defect structures with PBEsol, and then, with r²SCAN, the best at each charge that the defect held. A relaxation stops, often at its first step in the second functional, once it is predicted to gain under 4 meV more in the first or 8 meV in the second, and that gain is counted. One that runs out of steps may have up to 50 meV left. The size correction (after Kumagai and Oba) uses a static permittivity taken as 6.7 to 13.0 by axis. In our DFT code's perturbation theory with r²SCAN a polar vibration is too near zero in frequency to fix the permittivity, and that vibration is taken as real and very soft.", "VASP then ran DD-RSH-CAM on four of the defect's structures and on the perfect cell, with the atoms held. Those are the states that were stable in r²SCAN or might become so, and the hybrid hasn't tested any other charge. The valence-band top is the perfect cell's highest level, moved by r²SCAN's step from its k-point to the true top, and the gap of 3.0 eV is DD-RSH-CAM's by our DFT code. These values leave out spin–orbit coupling, which hardly changes the ground state's gap. DD-RSH-CAM's share of exact exchange falls from 100% at short range to 18% at long range, which is the inverse of the crystal's electronic permittivity, and is half way between at 0.4 Å. Where a band edge is made of d levels whose shell isn't full, DD-RSH-CAM's gap can be far too wide: by 1 to 3 eV in the monoxides from MnO to NiO (Liu et al., 2020, J. Phys.: Condens. Matter 32, 015502). In our tests it is 0.7 eV too wide in TiO₂, whose shell is empty, and in LiCoO₂, whose cobalt has no moment, it is 6.5 eV where HSE06 gives 4.2.", "Only its likeliest places were calculated, so a lower one may have been missed. Only the nearest neighbours are listed, so longer bonds may be left out.", "The remaining notes are on the crystal's structure and ground state.", "The gap in r²SCAN is typically 20 to 30% too narrow, by our tests."], "structure": {"cell": {"a": 15.388, "b": 6.466, "c": 15.615, "beta": 120.47}, "sites": [["K", "4e", 0.1493, 0.1392, 0.0852], ["K", "4e", 0.3496, 0.6371, 0.9323], ["Ta", "4e", 0.0362, 0.0659, 0.7444], ["Ta", "4e", 0.4649, 0.5815, 0.7084], ["S", "4e", 0.0402, 0.6508, 0.3775], ["S", "4e", 0.0572, 0.5966, 0.1094], ["S", "4e", 0.1112, 0.7308, 0.7378], ["S", "4e", 0.1237, 0.1622, 0.3751], ["S", "4e", 0.2046, 0.2167, 0.8128], ["S", "4e", 0.297, 0.7385, 0.6056], ["S", "4e", 0.3754, 0.6464, 0.2496], ["S", "4e", 0.3885, 0.2471, 0.6263], ["S", "4e", 0.4453, 0.083, 0.0538], ["S", "4e", 0.4594, 0.1342, 0.3372]], "relaxed_in": "r²SCAN", "starting_structure": "a measured one from the Crystallography Open Database"}, "values": {"host_band_gap_eV": 2.99, "stable_charges": [1, -1], "transition_levels": [{"charges": "+1/-1", "above_valence_band_eV": 1.47, "below_conduction_band_eV": 1.51}]}, "ground_state": {"method": "r²SCAN", "program": "our DFT code", "energy_above_hull_meV_per_atom": 0, "magnetic_order": "none"}, "notes_on_the_results": {"notes": ["As the Fermi level rises through the gap, the defect's charge goes from +1 to −1. (+1/−1) lies 1.47 eV above the valence-band top and 1.51 eV below the conduction-band bottom. It takes more than one electron at once (negative U), and there the charge 0 lies 0.20 eV higher.", "Counting from the valence-band top, the study from r²SCAN's energies, in HSE06's gap of 2.4 eV, has (+1/−1) at 1.09 eV. That puts (+1/−1) 1.33 eV below HSE06's conduction-band bottom.", "At a charge of +1, it has 1 S at 1.38 Å. At a charge of −1, it has 1 S at 1.35 Å, and one S atom has moved 0.7 Å towards it."], "on_the_method": {"known_error": "This sort of defect wasn't checked systematically, but donors' levels deeper than 0.1 eV were 0.4 eV from measured ones on average, and anion vacancies' 0.2 eV."}}, "run_times": {"this_property": ["Our DFT code, r²SCAN DFPT permittivity and Born charges with their ground state (56 atoms, 15 k-points, further k-points of its own for the field's response): 4.2 min on 16 vCPUs (Intel Xeon).", "Our DFT code, RPA@r²SCAN dielectric matrix at one q-point with its ground state (56 atoms, 2 k-points, 5,587 empty bands, 100 eV screening cutoff): 11 min on 16 vCPUs (AMD EPYC).", "Our DFT code, DD-RSH-CAM single point (56 atoms, 9 k-points): 4.1 min on 32 vCPUs (AMD EPYC).", "Our DFT code, DD-RSH-CAM's screened stand-in single point with band energies (56 atoms, 9 k-points, bands at 3 k-points): 18 min on 32 vCPUs (AMD EPYC).", "Our DFT code, r²SCAN single point (56 atoms, 12 k-points): 2.0 min on 16 vCPUs (Intel Xeon).", "Our DFT code, HSE06 single point with band energies (56 atoms, 9 k-points, bands at 3 k-points): 20 min on 32 vCPUs (Intel Xeon).", "Our DFT code, r²SCAN single point with band energies (56 atoms, 20 k-points, bands at 4 k-points): 38 s on 16 vCPUs (Intel Xeon).", "Our DFT code, r²SCAN DFPT Γ-point phonons, permittivity and Born charges with their ground state (56 atoms, 15 k-points, further k-points of its own for the field's response): 9.4 min on 16 vCPUs (Intel Xeon).", "pydefect, finite-size charge corrections, 26 runs: 2 to 6 s each on 4 vCPUs, summing to 83 s.", "Its runs, timed or not, include those on the perfect crystal, and the semilocal search for the defect's structures."]}}